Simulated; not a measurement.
{"formula": "GdTaO4", "space_group": "C2/c", "property": "surface energy and band edges", "of": {"face": "(1 1 0)", "termination": "GdO, with O at 0.46 Å beneath it as cut"}, "method": {"name": "r²SCAN on a slab, with HSE06 for the band edges that are marked so", "program": "dft", "known_error": "Magnets with a gap are untested, and on ten faces of other crystals ionisation energies were on average 0.8 eV too low in r²SCAN and 0.4 eV off in HSE06, and up to 1.7 and 1.1 too low."}, "notes": ["The slab was started in the crystal's magnetic order, and no other was tried at the face.", "The band edges are the crystal's own, and leave out the face's states in the gap.", "The moments are sizes, for each element's outermost atoms, however deep those lie. Each is within a sphere whose radius is about 0.4 of its atom's shortest bond, so a change in that bond at the face changes the value by that alone.", "The cut breaks 19.1 Gd–O (2.33 to 2.49 Å) bonds per nm², for the two new faces together.", "The slab's atoms weren't shaken in DFT, so any distortion that orders the orbitals at the face may have been missed. In our tests with a U on six faces whose ions have a choice of orbitals, shaking lowered two surface energies, by 12 and 23%.", "The slab is bare and stoichiometric. A learned potential (PET-OMat, with Tb for Gd) chose its cut and starting positions, from which r²SCAN relaxed it, with its middle held. A reconstruction may have been missed.", "The values leave out spin–orbit coupling.", "The remaining notes are on the crystal's structure and ground state.", "In a wide-gap oxide of Ti, V, Nb, Ta, Mo or W, the gap in r²SCAN is typically 0 to 15% below the measured edge of absorption, by our tests.", "r²SCAN can choose the wrong magnetic order, or give one to a crystal that really has none."], "structure": {"cell": {"a": 7.052, "b": 11.092, "c": 5.087, "beta": 130.34}, "sites": [["Gd", "4e", 0, 0.1317, 0.25], ["Ta", "4e", 0, 0.6006, 0.25], ["O", "8f", 0.1547, 0.2917, 0.6607], ["O", "8f", 0.2394, 0.4685, 0.2075]], "relaxed_in": "r²SCAN", "starting_structure": "a calculated one from the Materials Project", "slab": {"atoms": 60, "thickness_A": 24.2, "surface_cell": {"a": 5.09, "b": 6.57, "gamma": 69.7}}}, "values": {"surface_energy_J_per_m2": 1.19, "ionisation_energy_eV": 5.55, "electron_affinity_eV": 0.96, "ionisation_energy_hse06_eV": 6.22, "electron_affinity_hse06_eV": 0.48, "gap_at_face_eV": 4.18, "filled_surface_states_above_valence_top_eV": 0.13, "empty_surface_states_below_conduction_bottom_eV": 0.29, "tensile_surface_stress_averaged_over_directions_N_per_m": 1.7, "outer_atoms_move_out_from_slab_middle_A": {"O": 0.15, "Gd": -0.29}, "moment_within_spheres_of_topmost_atoms_μB": {"Gd": 6.79}, "their_moment_within_spheres_in_the_crystal_μB": {"Gd": 6.87}}, "ground_state": {"method": "r²SCAN", "program": "dft", "energy_above_hull_meV_per_atom": 0, "magnetic_order": "antiferromagnetic"}, "run_times": {"this_property": ["The learned potential PET-OMat, first guess at the structure, which DFT may not use (12 atoms): 9 s on 4 vCPUs (Intel Xeon).", "The learned potential PET-OMat, screening and relaxations of candidate slabs, 3 runs (at most 96 atoms): from 63 s (1 face) to 8.4 min (14 faces) on 16 vCPUs, summing to 11 min.", "r²SCAN relaxation in a fixed cell, 6 runs (spin-polarised, cell with vacuum): from 2.0 min (24 atoms, 12 k-points, 5 steps) to 25 min (60 atoms, 9 k-points, 9 steps) on 16 vCPUs, summing to 47 min.", "r²SCAN single point, 8 runs (spin-polarised, cell with vacuum): from 24 s (36 atoms, 6 k-points) to 6.0 min (60 atoms, 16 k-points) on 16 vCPUs, summing to 16 min.", "r²SCAN single point, 4 runs (spin-polarised): from 79 s (12 atoms, 80 k-points) to 1.7 min (24 atoms, 9 k-points, cell with vacuum) on 4 vCPUs (Intel Xeon), summing to 6.0 min.", "r²SCAN single point with band energies, 3 runs (16 k-points, spin-polarised, cell with vacuum): from 2.3 min (36 atoms, bands at 38 k-points) to 7.2 min (60 atoms, bands at 29 k-points) on 16 vCPUs (AMD EPYC), summing to 16 min.", "r²SCAN single point with band energies, 2 runs (12 atoms, 45 k-points, bands at 1 k-point, spin-polarised): 39 s each on 4 vCPUs (Intel Xeon).", "HSE06 single point with band energies (12 atoms, 45 k-points, bands at 7 k-points, spin-polarised): 97 s on 16 vCPUs (AMD EPYC).", "HSE06 single point, 3 runs (spin-polarised, cell with vacuum): from 4.3 min (24 atoms, 9 k-points) to 12 min (36 atoms, 6 k-points) on 16 vCPUs, summing to 23 min.", "Together these used 31 vCPU-hours.", "These runs were for 3 cuts of its faces together."]}}